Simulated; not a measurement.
{"formula": "Cs2Hg2SnBr4", "space_group": "I4/mmm", "property": "plasma frequency and Fermi velocity", "method": {"name": "r²SCAN+rVV10", "program": "The DFT code and BoltzTraP2 26.3.1", "known_error": "In our tests on 28 metals, its plasma frequencies missed the measured ones by 13% in the median and were mostly too high, most of all in the magnets Fe and FeSn, at 1.7 and 2.6 times the measured."}, "notes": ["BoltzTraP2 interpolated the bands from 1060 irreducible k-points. The sums over the Fermi surface are at 300 K, without spin–orbit coupling. The plasma frequency is Drude's, unscreened. All electrons are taken to have one mean free path λ, which isn't calculated. Correlations that make electrons heavier are left out."], "caution": "Some of these results are doubtful; see the notes after them.", "structure": {"cell": {"a": 8.544, "c": 8.591}, "sites": [["Cs", "4d", 0, 0.5, 0.25], ["Hg", "4e", 0, 0, 0.336], ["Sn", "2a", 0, 0, 0], ["Br", "8h", 0.2405, 0.2405, 0]], "relaxed_in": "r²SCAN+rVV10", "starting_structure": "a calculated one from the Alexandria database"}, "values": {"plasma_frequency_eV": 0.76, "rms_fermi_velocity_1e5_m_per_s": 5.01, "resistivity_times_mean_free_path_1e-16_ohm_m2": 471, "lowest_plasma_frequency_eV": 0.34, "highest_plasma_frequency_eV": 1.23, "resistivity_times_mean_free_path_along_best_axis_1e-16_ohm_m2": 200, "resistivity_times_mean_free_path_along_worst_axis_1e-16_ohm_m2": null}, "ground_state": {"method": "r²SCAN+rVV10", "program": "dft", "energy_above_hull_meV_per_atom": 27, "magnetic_order": "none"}, "notes_on_the_results": {"notes": ["The plasma frequency is 0.34 eV in the ab plane and 1.23 along c, with a root mean square of 0.76. On their own k-mesh, these sums have 0.031 states per eV and atom at the Fermi level.", "The resistivity times λ is 1500 × 10⁻¹⁶ Ω m² in the ab plane and 200 along c, with a harmonic mean of 471. A product of over 999 isn't given as a value, since it is only rough, and the k-mesh's noise can make it far too low.", "Its free electrons move almost only along one direction. Such a metal often opens a gap by a Peierls distortion, which needs a larger cell or less symmetry than the relaxation allows.", "In this method it has few carriers, whose number rests on a slight overlap of the bands, so these figures are only rough.", "The remaining notes are on the crystal's structure and ground state.", "The ground state's bands, in r²SCAN+rVV10, touch or overlap only slightly, and that functional can close a real gap."]}, "run_times": {"this_property": ["r²SCAN+rVV10 single point with band energies (9 atoms, 72 k-points, bands at 36 k-points): 30 s on 4 vCPUs (Intel Xeon).", "r²SCAN+rVV10 single point with band energies, 8 runs (9 atoms, 72 k-points): from 10 s (bands at 75 k-points) to 57 s (bands at 1,060 k-points) on 16 vCPUs (Intel Xeon), summing to 3.5 min.", "BoltzTraP2, band interpolation and Boltzmann transport, 5 runs (9 atoms, 2 bands): from 2 s (36 irreducible k-points) to 10 s (1,060 irreducible k-points) on 4 vCPUs (AMD EPYC), summing to 23 s.", "Together these used 59 vCPU-minutes."]}}